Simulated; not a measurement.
{"formula": "TaWO4", "space_group": "Cmmm", "property": "surface energy and band edges", "of": {"face": "(0 1 0)", "termination": "O, with TaWO2 at 1.28 Å beneath it as cut"}, "method": {"name": "r²SCAN+U (U = 3 eV on W) on a slab, with HSE06 for the band edges that are marked so", "program": "dft", "known_error": "Magnets with a gap are untested, and on ten faces of other crystals ionisation energies were on average 0.8 eV too low in r²SCAN and 0.4 eV off in HSE06, and up to 1.7 and 1.1 too low. No slab in those tests had a U."}, "notes": ["The slab was started in the crystal's magnetic order, and no other was tried at the face.", "The moments are sizes, for each element's outermost atoms, however deep those lie. Each is within a sphere whose radius is about 0.4 of its atom's shortest bond, so a change in that bond at the face changes the value by that alone.", "The cut breaks 9.5 W–O (2.14 Å) bonds per nm², for the two new faces together.", "With a U, the d or f electrons at a face may have several states, and no other was sought.", "The slab is bare and stoichiometric. A learned potential (PET-OMat) chose its cut and starting positions, from which r²SCAN+U relaxed it, with its middle held. A reconstruction may have been missed.", "The values leave out spin–orbit coupling.", "The remaining notes are on the crystal's structure and ground state.", "The gap in r²SCAN+U may be too narrow, but a U on Mo or W can also open a gap in a crystal that is really a metal.", "The magnetic orders were compared without spin–orbit coupling, which is strong on W, and can change which is lowest.", "r²SCAN+U can choose the wrong magnetic order, or give one to a crystal that really has none."], "caution": "Some of these results are doubtful; see the notes after them.", "structure": {"cell": {"a": 6.777, "b": 6.823, "c": 3.116}, "sites": [["Ta", "2a", 0, 0, 0], ["W", "2c", 0.5, 0, 0.5], ["O", "4g", 0.2888, 0, 0], ["O", "4j", 0, 0.1869, 0.5]], "relaxed_in": "r²SCAN+U (U = 3 eV on W)", "starting_structure": "a calculated one from the Alexandria database", "slab": {"atoms": 72, "thickness_A": 20.5, "surface_cell": {"a": 6.23, "b": 6.78, "gamma": 90.0}}}, "values": {"surface_energy_J_per_m2": 0.99, "ionisation_energy_eV": 4.87, "electron_affinity_eV": 4.16, "ionisation_energy_hse06_eV": 4.38, "electron_affinity_hse06_eV": 3.86, "gap_at_face_eV": 0.7, "tensile_surface_stress_averaged_over_directions_N_per_m": 0.6, "outer_atoms_move_out_from_slab_middle_A": {"O": -0.02}, "moment_within_spheres_of_topmost_atoms_μB": {"W": 1.36}, "their_moment_within_spheres_in_the_crystal_μB": {"W": 1.46}}, "ground_state": {"method": "r²SCAN+U", "program": "dft", "energy_above_hull_meV_per_atom": 76, "magnetic_order": "antiferromagnetic"}, "notes_on_the_results": {"notes": ["The surface stress isn't converged with thickness: a thinner slab gives 0.8 N/m.", "The remaining notes are on the crystal's structure and ground state.", "The lowest calculated mixture of competing phases rests on the fitted energy of W, with which that metal's compounds are usually off by 0.1 eV for each of its atoms, and seldom by over 0.3. Alloys and other metal-rich compounds of W are left out in r²SCAN+U, and one of them might lower the mixture.", "A U works against bonds between atoms of Mo or W, and favours moments in their place. In this crystal, atoms of Mo or W have moments, and their polyhedra share edges or faces. Not all such neighbours really bond. But if these do, their moments, their couplings and the gap may be false, and a form with shorter bonds may be more stable. An oxide may also seem much more stable than it is: of 36 with such moments, the U lowered the energy above the hull in 28, and by over 100 meV per atom in 11."]}, "run_times": {"this_property": ["The learned potential PET-OMat, first guess at the structure, which DFT may not use (12 atoms): 7 s on 4 vCPUs (AMD EPYC).", "The learned potential PET-OMat, screening and relaxations of candidate slabs, 3 runs (at most 96 atoms): from 69 s (1 face) to 8.7 min (13 faces) on 16 vCPUs, summing to 11 min.", "r²SCAN+U relaxation in a fixed cell, 7 runs (spin-polarised, cell with vacuum): from 71 s (48 atoms, 10 k-points, 7 steps) to 5.5 min (72 atoms, 36 k-points, 7 steps) on 16 vCPUs (Intel Xeon), summing to 17 min.", "r²SCAN+U single point, 10 runs (spin-polarised): from 30 s (48 atoms, 9 k-points, cell with vacuum) to 4.0 min (72 atoms, 72 k-points, cell with vacuum) on 16 vCPUs (Intel Xeon), summing to 18 min.", "r²SCAN+U single point, 2 runs (12 atoms, spin-polarised): 38 s (250 k-points) and 78 s (234 k-points) on 4 vCPUs (Intel Xeon).", "r²SCAN+U single point with band energies, 2 runs (72 atoms, spin-polarised, cell with vacuum): 99 s (25 k-points, bands at 16 k-points) and 4.8 min (18 k-points, bands at 22 k-points) on 16 vCPUs (Intel Xeon).", "r²SCAN+U single point with band energies, 2 runs (12 atoms, bands at 1 k-point, spin-polarised): 17 s (54 k-points) and 31 s (180 k-points) on 4 vCPUs (Intel Xeon).", "HSE06 single point with band energies (12 atoms, 54 k-points, bands at 8 k-points, spin-polarised): 63 s on 16 vCPUs (Intel Xeon).", "PBEsol+U single point (12 atoms, 3×3×3 k-mesh, spin-polarised): 9 s on 4 vCPUs (Intel Xeon).", "HSE06 single point, 4 runs (spin-polarised): from 40 s (12 atoms, 54 k-points) to 14 min (48 atoms, 12 k-points, cell with vacuum) on 16 vCPUs (Intel Xeon), summing to 29 min.", "Together these used 22 vCPU-hours.", "These runs were for 3 cuts of its faces together."]}}